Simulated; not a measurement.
{"formula": "Mg2Al7", "space_group": "P-31m", "property": "optical response and colour of a metal", "method": {"name": "r²SCAN", "program": "dft", "known_error": "In our tests on 21 metals, its reflectance near 633 nm missed the measured one by 4 percentage points in the median, but by 19 to 28 in copper, TiN and AuAl₂, and in an earlier test by 38 in VN."}, "notes": ["The spectrum is that of independent particles, without local fields or spin–orbit coupling. The free electrons' damping isn't calculated, but taken as 0.1 eV. The transitions between bands are smeared by 0.1 eV, and their lifetimes, which would smooth peaks and dips, are left out.", "A reflectance is a flat surface's at normal incidence, and the colour is that of its mirror reflection in daylight. They and ε are means over polarisations. The film is free-standing and has that mean ε, and the sunlight is AM1.5G. The sphere is far smaller than the wavelength, and a value for a range is a mean over photon energy.", "The lowest plasmon is taken as the first energy at which ε₁ rises through zero with an ε₂ under 2, or under 5 if that zero is sharp. The strongest peak of energy loss can lie far higher. Over 8 eV ε₁ often grazes zero, so the plasmon can be many eV wide, and another zero could have counted. Its energy hasn't been tested against measurement."], "structure": {"cell": {"a": 5.027, "c": 7.106}, "sites": [["Mg", "2c", "1/3", "2/3", 0], ["Al", "1a", 0, 0, 0], ["Al", "6k", 0.329, 0, 0.3404]], "relaxed_in": "r²SCAN", "starting_structure": "a calculated one from the Alexandria database"}, "values": {"unscreened_plasma_energy_of_free_electrons_eV": 9.77, "polarisation_of_plasmon_and_onset": "none, as they are those of the mean ε", "lowest_plasmon_eV": 14.8, "interband_onset_eV": null, "reflectance_percent": {"450 nm": 87, "550 nm": 88, "633 nm": 87, "650 nm": 87}, "permittivity_at_633_nm": {"ε1": -44, "ε2": 24}, "interband_ε2": {"0.5 eV": 136, "0.75 eV": 92, "1 eV": 57, "1.25 eV": 44, "1.5 eV": 35, "2 eV": 22, "3 eV": 7.2, "5 eV": 1.3}, "plasmonic_quality_−ε1/ε2_at_633_nm": 1.8, "colour_CIELAB": {"L*": 95, "a*": -1, "b*": 0, "C*": 1}, "sunlight_absorbed_by_an_opaque_piece_percent": 11, "daylight_through_a_10_nm_film_percent": 10, "width_of_hyperbolic_range_eV": 0.0, "absorption_of_a_small_sphere_in_water_um2_per_um3": {"400 to 700 nm": 3.7, "700 to 1350 nm": 0.95}, "mean_interband_ε2_from_800_to_2500_nm": 67}, "ground_state": {"method": "r²SCAN", "program": "dft", "energy_above_hull_meV_per_atom": 38, "magnetic_order": "none"}, "notes_on_the_results": {"notes": ["The free electrons' plasma energy is 9.77 eV (9.8 across c and 9.7 along c). With the transitions between bands, the lowest plasmon lies at 14.80 eV, where the mean ε₁ rises through zero and ε₂, with the free electrons' part, is 0.05.", "The mean ε₂ of the transitions between bands is already over 1 at 0.3 eV, the lowest energy that is looked at, so no onset is given. A clear window, in which it stays under 1 just above the plasmon, is looked for only where the plasmon lies under 5 eV.", "At 633 nm, depending on the polarisation, it reflects 88% across c and 85% along c, a contrast of 3 points.", "The absorption of a small sphere of it in water has no strong, clear peak between 0.5 and 5 eV, but rises to 34 μm² per μm³ by 5 eV. The sphere's plasmon needs ε₁ near −3.5 and a small ε₂."]}, "run_times": {"this_property": ["r²SCAN single point with independent-particle optics (9 atoms, 384 k-points, 71 bands, k·p interpolation between the k-points): 61 s on 4 vCPUs (AMD EPYC)."]}}